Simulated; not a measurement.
{"formula": "Au3SbS3", "space_group": "R3c", "property": "point defect", "of": {"defect": "Cl on S's site"}, "method": {"name": "DD-RSH-CAM supercell at one k-point, with the atoms held where r²SCAN left them after a search in PBEsol, and corrected for its size", "program": "VASP 6.6.1, with our DFT code for the band gap and the permittivities, and pydefect 0.10.1 for the correction", "known_error": "Seventeen donors' levels were 0.19 eV from measured ones on average, but the six deeper than 0.1 eV were 0.4 off and the worst 1.7."}, "notes": ["Charges from +3 to −1 were calculated, in a supercell of 56 atoms whose images lie 11.0 Å apart. There, at one mean-value k-point, away from Γ, VASP relaxed 16 defect structures with PBEsol, and then, with r²SCAN, the best at each charge that the defect held. A relaxation stops, often at its first step in the second functional, once it is predicted to gain under 4 meV more in the first or 8 meV in the second, and that gain is counted. One that runs out of steps may have up to 50 meV left. The size correction (after Kumagai and Oba) uses a static permittivity of 11.7 to 12.6 by axis.", "Only the nearest neighbours are listed, so longer bonds may be left out.", "The remaining notes are on the crystal's structure and ground state.", "The gap in r²SCAN is typically 20 to 30% too narrow, by our tests."], "caution": "The crystal's structure or ground state is in some doubt; see the notes after the results.", "values": {"host_band_gap_eV": 2.09, "stable_charges": [1, 0, -1], "transition_levels": [{"charges": "+1/0", "above_valence_band_eV": 1.25, "below_conduction_band_eV": 0.83}, {"charges": "0/-1", "above_valence_band_eV": 1.79, "below_conduction_band_eV": 0.29}]}, "structure": {"cell": {"a": 10.952, "c": 9.267}, "sites": [["Au", "18b", 0.0628, 0.281, 0], ["Sb", "6a", 0, 0, 0.3147], ["S", "18b", 0.2102, 0.4445, 0.831]], "relaxed_in": "r²SCAN", "starting_structure": "a guess, made by putting other elements into another crystal's structure, and relaxing or resizing it with learned potentials"}, "ground_state": {"method": "r²SCAN", "program": "our DFT code", "energy_above_hull_meV_per_atom": 3, "magnetic_order": "none"}, "notes_on_the_results": {"notes": ["VASP then ran DD-RSH-CAM on three of the defect's structures and on the perfect cell, with the atoms held. Those are the states that were stable in r²SCAN or might become so, and the hybrid hasn't tested any other charge. The valence-band top is the perfect cell's highest level, moved by r²SCAN's step from its k-point to the true top, and the gap of 2.1 eV is DD-RSH-CAM's by our DFT code. These values leave out spin–orbit coupling, which narrows the ground state's gap by 0.09 eV. DD-RSH-CAM's share of exact exchange falls from 100% at short range to 10% at long range, which is the inverse of the crystal's electronic permittivity, and is half way between at 0.4 Å. Where a band edge is made of d levels whose shell isn't full, DD-RSH-CAM's gap can be far too wide: by 1 to 3 eV in the monoxides from MnO to NiO (Liu et al., 2020, J. Phys.: Condens. Matter 32, 015502). In our tests it is 0.7 eV too wide in TiO₂, whose shell is empty, and in LiCoO₂, whose cobalt has no moment, it is 6.5 eV where HSE06 gives 4.2.", "As the Fermi level rises through the gap, the defect's charge goes from +1 to 0, then −1. (+1/0) lies 1.25 eV above the valence-band top and 0.83 eV below the conduction-band bottom. (0/−1) lies 1.79 eV above the valence-band top and 0.29 eV below the conduction-band bottom.", "Counting from the valence-band top, the study from r²SCAN's energies, in HSE06's gap of 2.0 eV, has (+1/0) at 1.26 eV; (0/−1) at 1.72 eV. That puts (+1/0) 0.75 eV and (0/−1) 0.29 eV below HSE06's conduction-band bottom.", "At a charge of +1, it has 2 Au at 2.38 Å, where S had 2 Au at 2.32 Å and 1 Sb at 2.53 Å (of which 1 Sb is now 3.14 Å away), and lies 0.3 Å off the site. At a charge of 0, with one unpaired electron and 66% of the atoms' spin on one Sb and one Au, it has 2 Au at 2.36 Å, where S had 2 Au at 2.32 Å and 1 Sb at 2.53 Å (of which 1 Sb is now 3.27 Å away), and lies 0.4 Å off the site. At a charge of −1, it has 2 Au at 2.35 Å, where S had 2 Au at 2.32 Å and 1 Sb at 2.53 Å (of which 1 Sb is now 3.27 Å away), and lies 0.5 Å off the site.", "The remaining notes are on the crystal's structure and ground state.", "Learned potentials relaxed some other structures of this formula and put them higher, and DFT didn't calculate them, so one may still be lower."]}, "run_times": {"this_property": ["Our DFT code, r²SCAN DFPT permittivity and Born charges with their ground state (14 atoms, 54 k-points, further k-points of its own for the field's response): 35 s on 16 vCPUs (AMD EPYC).", "Our DFT code, RPA@r²SCAN dielectric matrix at one q-point with its ground state (14 atoms, 4 k-points, 1,339 empty bands, 150 eV screening cutoff): 41 s on 16 vCPUs (Intel Xeon).", "Our DFT code, DD-RSH-CAM single point (14 atoms, 54 k-points): 1.8 min on 16 vCPUs (Intel Xeon).", "Our DFT code, DD-RSH-CAM's screened stand-in single point with band energies (14 atoms, 54 k-points, bands at 4 k-points): 3.5 min on 16 vCPUs (Intel Xeon).", "Our DFT code, r²SCAN single point (14 atoms, 54 k-points): 14 s on 4 vCPUs (Intel Xeon).", "Our DFT code, HSE06 single point with band energies (14 atoms, 54 k-points, bands at 4 k-points): 2.9 min on 16 vCPUs (Intel Xeon).", "Our DFT code, r²SCAN single point with band energies (14 atoms, 4×4×4 k-mesh, bands at 4 k-points): 12 s on 4 vCPUs (Intel Xeon).", "Our DFT code, r²SCAN DFPT Γ-point phonons, permittivity and Born charges with their ground state (14 atoms, 54 k-points, further k-points of its own for the field's response): 61 s on 16 vCPUs (AMD EPYC).", "pydefect, finite-size charge corrections, 18 runs: 2 to 3 s each on 4 vCPUs (AMD EPYC), summing to 50 s.", "Its runs, timed or not, include those on the perfect crystal, and the semilocal search for the defect's structures."]}}